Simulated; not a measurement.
{"series": "A free film of a compound in the phase monoclinic (P2₁/c) with (011) faces, 8 layers of cations thick, at its crystal's own lattice, with 3 × (NH3 taken up) on each face of the cell", "what_changes": "the compound", "about": "These values are gathered from the members' own records, and the series may have further members that aren't given here. A pair of members is compared in the methods that have both. The methods disagree on it if two put it in opposite orders, each by more than any stated margin, and it's otherwise too close to tell if one is within that margin. Signs are counted likewise. A percentage is null where the mean size is within the margin. Agreement between methods doesn't show that they're right.", "quantities": [{"quantity": "the mean surface energy of its two faces, against free NH3 at 0 K, in J/m²", "methods_and_checks": ["Single points, in VASP unless another code is named, on r²SCAN+rVV10 structures that the learned potential PET-MAD searched, at 0 K with static nuclei. One-shot HSE06 is HSE06's energy and levels on r²SCAN+rVV10's orbitals, without self-consistency. r²SCAN+rVV10's adsorption energies of water, with no vibrations, against 10 heats measured on oxides' powders: 39% off on average (our mark is 25%), and 10 are too large in size; the changes between them are 59% off (mark 50%), and 26 of 33 go the right way. This missed our marks. r²SCAN+rVV10's adsorption energies of water and ammonia, with no vibrations, against 6 from thermal desorption off single faces of TiO2 and MgO: 24% off on average (our mark is 25%), and 5 are too large in size; the changes between them are 40% off (mark 50%), and 6 of 6 go the right way. This met our marks. r²SCAN+rVV10's surface energies with water, against 7 measured on powders: 62% off on average (our mark is 25%), and 0 are too large in size; the changes between them are 92% off (mark 50%), and 13 of 17 go the right way. This missed our marks. A search with twice the effort, from another seed, found a lower form, by over 0.02 J/m², in 3 of 34 films with an ending or moved ions that keep their phase. The largest gain was 0.09 J/m², or 8% of their mean surface energy. The records give the forms so found, but a film with no such start may have missed as much."], "members": [{"member": "HfO2", "r²SCAN+rVV10": 0.341, "r²SCAN": 0.336, "PBEsol": 0.244, "LDA": -0.02, "one-shot HSE06": 0.423}, {"member": "ZrO2", "r²SCAN+rVV10": 0.324, "r²SCAN": 0.322, "PBEsol": 0.248, "LDA": -0.007, "one-shot HSE06": 0.408}, {"member": "Hf0.5Zr0.5O2", "r²SCAN+rVV10": 0.331, "r²SCAN": 0.327, "PBEsol": 0.242, "LDA": -0.013, "one-shot HSE06": 0.413}], "agreement": {"margin": 0.02, "all methods": {"on_each_member's_sign": {"agree": 0, "disagree": 0, "too_close_to_tell": 3}, "on_each_pair's_order": {"agree": 0, "disagree": 0, "too_close_to_tell": 3}}, "r²SCAN against r²SCAN+rVV10": {"on_each_member's_sign": {"agree": 3, "disagree": 0}, "on_each_pair's_order": {"agree": 0, "disagree": 0, "too_close_to_tell": 3}, "mean_difference": -0.00367, "mean_absolute_difference_as_percent_of_the_mean_size": 1.1, "mean_absolute_difference_in_changes_between_members_as_percent_of_their_mean_size": null}, "PBEsol against r²SCAN+rVV10": {"on_each_member's_sign": {"agree": 3, "disagree": 0}, "on_each_pair's_order": {"agree": 0, "disagree": 0, "too_close_to_tell": 3}, "mean_difference": -0.0873, "mean_absolute_difference_as_percent_of_the_mean_size": 26.3, "mean_absolute_difference_in_changes_between_members_as_percent_of_their_mean_size": null}, "LDA against r²SCAN+rVV10": {"on_each_member's_sign": {"agree": 0, "disagree": 0, "too_close_to_tell": 3}, "on_each_pair's_order": {"agree": 0, "disagree": 0, "too_close_to_tell": 3}, "mean_difference": -0.345, "mean_absolute_difference_as_percent_of_the_mean_size": 104.0, "mean_absolute_difference_in_changes_between_members_as_percent_of_their_mean_size": null}, "one-shot HSE06 against r²SCAN+rVV10": {"on_each_member's_sign": {"agree": 3, "disagree": 0}, "on_each_pair's_order": {"agree": 0, "disagree": 0, "too_close_to_tell": 3}, "mean_difference": 0.0827, "mean_absolute_difference_as_percent_of_the_mean_size": 24.9, "mean_absolute_difference_in_changes_between_members_as_percent_of_their_mean_size": null}}}, {"quantity": "the film's energy over the compound's usual crystal, against free NH3 at 0 K, in meV per cation", "methods_and_checks": ["Single points, in VASP unless another code is named, on r²SCAN+rVV10 structures that the learned potential PET-MAD searched, at 0 K with static nuclei. One-shot HSE06 is HSE06's energy and levels on r²SCAN+rVV10's orbitals, without self-consistency. r²SCAN+rVV10's adsorption energies of water, with no vibrations, against 10 heats measured on oxides' powders: 39% off on average (our mark is 25%), and 10 are too large in size; the changes between them are 59% off (mark 50%), and 26 of 33 go the right way. This missed our marks. r²SCAN+rVV10's adsorption energies of water and ammonia, with no vibrations, against 6 from thermal desorption off single faces of TiO2 and MgO: 24% off on average (our mark is 25%), and 5 are too large in size; the changes between them are 40% off (mark 50%), and 6 of 6 go the right way. This met our marks. r²SCAN+rVV10's surface energies with water, against 7 measured on powders: 62% off on average (our mark is 25%), and 0 are too large in size; the changes between them are 92% off (mark 50%), and 13 of 17 go the right way. This missed our marks. A search with twice the effort, from another seed, found a lower form, by over 0.02 J/m², in 3 of 34 films with an ending or moved ions that keep their phase. The largest gain was 0.09 J/m², or 8% of their mean surface energy. The records give the forms so found, but a film with no such start may have missed as much."], "members": [{"member": "HfO2", "r²SCAN+rVV10": 99.3, "r²SCAN": 97.8, "PBEsol": 70.9, "LDA": -5.8, "one-shot HSE06": 122.9}, {"member": "ZrO2", "r²SCAN+rVV10": 95.9, "r²SCAN": 95.4, "PBEsol": 73.4, "LDA": -2.2, "one-shot HSE06": 120.7}, {"member": "Hf0.5Zr0.5O2", "r²SCAN+rVV10": 97.2, "r²SCAN": 95.9, "PBEsol": 71.1, "LDA": -3.7, "one-shot HSE06": 121.1}], "agreement": {"margin": 3.0, "all methods": {"on_each_member's_sign": {"agree": 0, "disagree": 2, "too_close_to_tell": 1}, "on_each_pair's_order": {"agree": 0, "disagree": 1, "too_close_to_tell": 2}}, "r²SCAN against r²SCAN+rVV10": {"on_each_member's_sign": {"agree": 3, "disagree": 0}, "on_each_pair's_order": {"agree": 0, "disagree": 0, "too_close_to_tell": 3}, "mean_difference": -1.1, "mean_absolute_difference_as_percent_of_the_mean_size": 1.1, "mean_absolute_difference_in_changes_between_members_as_percent_of_their_mean_size": null}, "PBEsol against r²SCAN+rVV10": {"on_each_member's_sign": {"agree": 3, "disagree": 0}, "on_each_pair's_order": {"agree": 0, "disagree": 0, "too_close_to_tell": 3}, "mean_difference": -25.7, "mean_absolute_difference_as_percent_of_the_mean_size": 26.3, "mean_absolute_difference_in_changes_between_members_as_percent_of_their_mean_size": null}, "LDA against r²SCAN+rVV10": {"on_each_member's_sign": {"agree": 0, "disagree": 2, "too_close_to_tell": 1}, "on_each_pair's_order": {"agree": 0, "disagree": 1, "too_close_to_tell": 2}, "mean_difference": -101.0, "mean_absolute_difference_as_percent_of_the_mean_size": 104.0, "mean_absolute_difference_in_changes_between_members_as_percent_of_their_mean_size": null}, "one-shot HSE06 against r²SCAN+rVV10": {"on_each_member's_sign": {"agree": 3, "disagree": 0}, "on_each_pair's_order": {"agree": 0, "disagree": 0, "too_close_to_tell": 3}, "mean_difference": 24.1, "mean_absolute_difference_as_percent_of_the_mean_size": 24.7, "mean_absolute_difference_in_changes_between_members_as_percent_of_their_mean_size": null}}}, {"quantity": "the film's gap, in eV", "methods_and_checks": ["Single points, in VASP unless another code is named, on r²SCAN+rVV10 structures that the learned potential PET-MAD searched, at 0 K with static nuclei. One-shot HSE06 is HSE06's energy and levels on r²SCAN+rVV10's orbitals, without self-consistency. The crystals' ionisation energies in HSE06, one-shot or self-consistent, against 9 from photoemission on oxides and GaN: 7% off on average (our mark is 10%), and 3 are too large in size; the changes between them are 71% off (mark 50%), and 24 of 27 go the right way. This missed our marks. A search with twice the effort, from another seed, found a lower form, by over 0.02 J/m², in 3 of 34 films with an ending or moved ions that keep their phase. The largest gain was 0.09 J/m², or 8% of their mean surface energy. The records give the forms so found, but a film with no such start may have missed as much. With hydrogen on the faces, the levels depend on which of several nearly tied arrangements is lowest. In 33 of our first 94 watered films with several forms, those within 0.1 eV of each other differed by over 0.5 eV in the vacuum's step, and by up to 1.9 eV, or 30% of an ionisation energy. One-shot gaps are wider than self-consistent ones by 10% in TiO2, 32% in CeO2, and within 5% of them in our other compounds that had both."], "members": [{"member": "HfO2", "r²SCAN+rVV10": 3.47, "one-shot HSE06": 4.14}, {"member": "ZrO2", "r²SCAN+rVV10": 3.52, "one-shot HSE06": 4.17}, {"member": "Hf0.5Zr0.5O2", "r²SCAN+rVV10": 3.51, "one-shot HSE06": 4.17}], "agreement": {"margin": 0.05, "one-shot HSE06 against r²SCAN+rVV10": {"on_each_member's_sign": {"agree": 3, "disagree": 0}, "on_each_pair's_order": {"agree": 0, "disagree": 0, "too_close_to_tell": 3}, "mean_difference": 0.66, "mean_absolute_difference_as_percent_of_the_mean_size": 18.9, "mean_absolute_difference_in_changes_between_members_as_percent_of_their_mean_size": null}}}, {"quantity": "the crystal's ionisation energy through the film's faces, as their mean, in eV", "methods_and_checks": ["Single points, in VASP unless another code is named, on r²SCAN+rVV10 structures that the learned potential PET-MAD searched, at 0 K with static nuclei. One-shot HSE06 is HSE06's energy and levels on r²SCAN+rVV10's orbitals, without self-consistency. The crystals' ionisation energies in HSE06, one-shot or self-consistent, against 9 from photoemission on oxides and GaN: 7% off on average (our mark is 10%), and 3 are too large in size; the changes between them are 71% off (mark 50%), and 24 of 27 go the right way. This missed our marks. A search with twice the effort, from another seed, found a lower form, by over 0.02 J/m², in 3 of 34 films with an ending or moved ions that keep their phase. The largest gain was 0.09 J/m², or 8% of their mean surface energy. The records give the forms so found, but a film with no such start may have missed as much. With hydrogen on the faces, the levels depend on which of several nearly tied arrangements is lowest. In 33 of our first 94 watered films with several forms, those within 0.1 eV of each other differed by over 0.5 eV in the vacuum's step, and by up to 1.9 eV, or 30% of an ionisation energy. One-shot gaps are wider than self-consistent ones by 10% in TiO2, 32% in CeO2, and within 5% of them in our other compounds that had both."], "members": [{"member": "HfO2", "r²SCAN+rVV10": 4.37, "one-shot HSE06": 5.1}, {"member": "ZrO2", "r²SCAN+rVV10": 4.43, "one-shot HSE06": 5.16}, {"member": "Hf0.5Zr0.5O2", "r²SCAN+rVV10": 4.42, "one-shot HSE06": 5.15}], "agreement": {"margin": 0.05, "one-shot HSE06 against r²SCAN+rVV10": {"on_each_member's_sign": {"agree": 3, "disagree": 0}, "on_each_pair's_order": {"agree": 1, "disagree": 0, "too_close_to_tell": 2}, "mean_difference": 0.73, "mean_absolute_difference_as_percent_of_the_mean_size": 16.6, "mean_absolute_difference_in_changes_between_members_as_percent_of_their_mean_size": null}}}, {"quantity": "the energy of the change from the bare film, against free NH3 at 0 K, in eV for each (NH3 taken up)", "methods_and_checks": ["Single points, in VASP unless another code is named, on r²SCAN+rVV10 structures that the learned potential PET-MAD searched, at 0 K with static nuclei. One-shot HSE06 is HSE06's energy and levels on r²SCAN+rVV10's orbitals, without self-consistency. r²SCAN+rVV10's adsorption energies of water, with no vibrations, against 10 heats measured on oxides' powders: 39% off on average (our mark is 25%), and 10 are too large in size; the changes between them are 59% off (mark 50%), and 26 of 33 go the right way. This missed our marks. r²SCAN+rVV10's adsorption energies of water and ammonia, with no vibrations, against 6 from thermal desorption off single faces of TiO2 and MgO: 24% off on average (our mark is 25%), and 5 are too large in size; the changes between them are 40% off (mark 50%), and 6 of 6 go the right way. This met our marks. r²SCAN+rVV10's surface energies with water, against 7 measured on powders: 62% off on average (our mark is 25%), and 0 are too large in size; the changes between them are 92% off (mark 50%), and 13 of 17 go the right way. This missed our marks. A search with twice the effort, from another seed, found a lower form, by over 0.02 J/m², in 3 of 34 films with an ending or moved ions that keep their phase. The largest gain was 0.09 J/m², or 8% of their mean surface energy. The records give the forms so found, but a film with no such start may have missed as much."], "members": [{"member": "HfO2", "r²SCAN+rVV10": -1.274, "r²SCAN": -1.098, "PBEsol": -1.078, "LDA": -1.436, "one-shot HSE06": -0.924}, {"member": "ZrO2", "r²SCAN+rVV10": -1.166, "r²SCAN": -1.0, "PBEsol": -0.98, "LDA": -1.339, "one-shot HSE06": -0.851}, {"member": "Hf0.5Zr0.5O2", "r²SCAN+rVV10": -1.218, "r²SCAN": -1.047, "PBEsol": -1.03, "LDA": -1.384, "one-shot HSE06": -0.887}], "agreement": {"margin": 0.03, "all methods": {"on_each_member's_sign": {"agree": 3, "disagree": 0}, "on_each_pair's_order": {"agree": 3, "disagree": 0}}, "r²SCAN against r²SCAN+rVV10": {"on_each_member's_sign": {"agree": 3, "disagree": 0}, "on_each_pair's_order": {"agree": 3, "disagree": 0}, "mean_difference": 0.171, "mean_absolute_difference_as_percent_of_the_mean_size": 14.0, "mean_absolute_difference_in_changes_between_members_as_percent_of_their_mean_size": 9.3}, "PBEsol against r²SCAN+rVV10": {"on_each_member's_sign": {"agree": 3, "disagree": 0}, "on_each_pair's_order": {"agree": 3, "disagree": 0}, "mean_difference": 0.19, "mean_absolute_difference_as_percent_of_the_mean_size": 15.6, "mean_absolute_difference_in_changes_between_members_as_percent_of_their_mean_size": 9.3}, "LDA against r²SCAN+rVV10": {"on_each_member's_sign": {"agree": 3, "disagree": 0}, "on_each_pair's_order": {"agree": 3, "disagree": 0}, "mean_difference": -0.167, "mean_absolute_difference_as_percent_of_the_mean_size": 13.7, "mean_absolute_difference_in_changes_between_members_as_percent_of_their_mean_size": 10.2}, "one-shot HSE06 against r²SCAN+rVV10": {"on_each_member's_sign": {"agree": 3, "disagree": 0}, "on_each_pair's_order": {"agree": 3, "disagree": 0}, "mean_difference": 0.332, "mean_absolute_difference_as_percent_of_the_mean_size": 27.2, "mean_absolute_difference_in_changes_between_members_as_percent_of_their_mean_size": 32.4}}}, {"quantity": "the mean surface stress, in N/m", "methods_and_checks": ["Single points, in VASP unless another code is named, on r²SCAN+rVV10 structures that the learned potential PET-MAD searched, at 0 K with static nuclei. One-shot HSE06 is HSE06's energy and levels on r²SCAN+rVV10's orbitals, without self-consistency. It hasn't been checked against measurements. A search with twice the effort, from another seed, found a lower form, by over 0.02 J/m², in 3 of 34 films with an ending or moved ions that keep their phase. The largest gain was 0.09 J/m², or 8% of their mean surface energy. The records give the forms so found, but a film with no such start may have missed as much."], "members": [{"member": "HfO2", "r²SCAN+rVV10": -0.07}, {"member": "ZrO2", "r²SCAN+rVV10": -0.22}, {"member": "Hf0.5Zr0.5O2", "r²SCAN+rVV10": -0.04}]}]}